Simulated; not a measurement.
{"formula": "Am4S7", "space_group": "P-42m", "property": "relaxed structure and formation energy", "method": {"name": "r²SCAN", "program": "dft", "known_error": "On compounds of Pa to Cm in our tests, with or without rVV10, it missed over 50 measured formation enthalpies by 0.07 to 0.08 eV per atom and 147 volumes by 2.2% on average."}, "notes": ["DFT took every step of the relaxation. No distortion of lower symmetry was looked for, except any that an order of spins or orbitals brings, so the crystal may be unstable against one.", "The values with spin–orbit coupling rest on a further run, with no atom moved and the spins started along c. All the others leave it out. With Pa to Cm we haven't tested the coupling's effect on the formation energy against measurement, and it can differ much between functionals and between programs.", "The hull is built from a list of measured and predicted phases of these elements, in the same method. Most of those were relaxed by a learned potential and then loosely by DFT, which in a few left the potential's cell as it was.", "In our tests the cohesive energies of Th to Cm missed by up to 1 eV per atom.", "The density takes Am's mass number as 243.", "The states at the Fermi level are averaged over about 0.1 eV.", "A label such as S1 counts that element's sites, in the structure's order.", "Our list of phases has no other structure of this formula, so none was compared.", "Nearly all the compounds of Am from which the hull is built are copies of like elements' compounds, so a missing competing phase is likelier than usual.", "A partly filled 5f shell has several states in r²SCAN, and a calculation can end in one that is up to 0.1 eV per atom above the lowest, with another gap and another ranking of the magnetic orders. In our tests against measurement, r²SCAN bound trivalent americium too weakly, by about 0.8 eV for each Am atom, and tetravalent by 0.4. So it can make americium divalent where it really isn't.", "The moments on americium are the spins alone, without the orbital moment. In trivalent americium, the usual kind, the orbital moment cancels the spin, so americium may really have no moment.", "Americium has no stable isotope, so this crystal is radioactive.", "r²SCAN puts the filled 5f levels of americium too high and the empty ones too low, which can close a gap, and then makes its magnetic order unreliable.", "r²SCAN can give a metal moments that are too large, or that the real one lacks, and can choose the wrong order."], "caution": "Some of these results are doubtful; see the notes after them.", "structure": {"cell": {"a": 5.541, "c": 7.922}, "sites": [["Am", "4n", 0.2452, 0.2452, 0.2777], ["S", "1a", 0, 0, 0], ["S", "2e", 0.5, 0, 0], ["S", "4n", 0.255, 0.255, 0.6411]], "relaxed_in": "r²SCAN", "before_relaxation": {"source": "a guess, made by putting other elements into another crystal's structure, with its cell estimated from like compounds, by learned potentials and a fit to DFT's volumes", "space_group": "P-42m", "cell": {"a": 5.543, "c": 7.97}, "sites": [["Am", "4n", 0.2458, 0.2458, 0.2703], ["S", "1a", 0, 0, 0], ["S", "2e", 0.5, 0, 0], ["S", "4n", 0.2529, 0.2529, 0.636]]}}, "values": {"formation_energy_eV_per_atom": -1.769, "energy_above_hull_meV_per_atom": 59, "cohesive_energy_eV_per_atom": 4.48, "band_gap_eV": 0.0, "states_at_fermi_level_per_eV_per_atom": 0.8, "unenhanced_sommerfeld_coefficient_mJ_per_K2_per_mol_of_atoms": 1.89, "density_g_per_cm3": 8.17, "volume_Å3_per_atom": 22.11, "magnetic_order": "ferromagnetic", "kind_of_order_is_decided_in_this_method": true, "net_moment_μB_per_formula_unit": 24.18, "formation_energy_with_spin_orbit_eV_per_atom": -1.813, "band_gap_with_spin_orbit_eV": 0.0, "states_at_fermi_level_with_spin_orbit_per_eV_per_atom": 1.02, "dimensions_of_bonding": 3, "is_polar": false, "nearest_neighbours_Å": {"S–S": 2.77, "Am–S": 2.84}, "neighbours": {"Am": "8 S at 2.84 to 2.95 Å", "S1": "4 S at 2.77 Å and 4 Am at 2.92 Å", "S2": "2 S at 2.77 Å and 4 Am at 2.95 Å", "S3": "5 Am (2 at 2.84, 2 at 2.85 and 1 at 2.88 Å)"}, "shortest_distances_of_other_pairs_Å": {"Am–Am": 3.84}, "lowest_mixture_of_other_formulas": [{"formula": "Am10S19", "space_group": "P4_2/n", "share_of_atoms": 0.775, "formation_energy_eV_per_atom": -1.735, "structure_is_by_analogy": true}, {"formula": "Am3S4", "space_group": "I-43d", "share_of_atoms": 0.225, "formation_energy_eV_per_atom": -2.149, "structure_is_by_analogy": true}], "energy_above_that_mixture_meV_per_atom": 59}, "notes_on_the_results": {"notes": ["Through its 8 S, Am shares faces with 3 Am, edges with 7 Am, and corners with 6 Am.", "The formation energy is relative to distorted double hcp Am (antiferromagnetic in r²SCAN, unlike the real metal) and orthorhombic S₈.", "The relaxed crystal is itself among the listed phases, one built by analogy with a form of Nd₄S₇.", "Spin–orbit coupling's change in the states at the Fermi level is so large that it may come from a sharp peak in the density of states, and is then unreliable."]}, "run_times": {"relaxation_and_ground_state": ["r²SCAN single point, 6 runs (11 atoms, spin-polarised): from 35 s (36 k-points) to 1.7 min (200 k-points, light settings) on 4 vCPUs (Intel Xeon), summing to 8.3 min.", "r²SCAN single point, 19 runs (spin-polarised): from 32 s (22 atoms, 128 k-points, light settings) to 2.7 min (22 atoms, 96 k-points, light settings) on 16 vCPUs, summing to 24 min.", "r²SCAN relaxation, 4 runs (spin-polarised): from 74 s (11 atoms, 392 k-points, 4 steps) to 4.3 min (22 atoms, 100 k-points, 5 steps) on 16 vCPUs, summing to 10 min.", "r²SCAN single point with band energies (11 atoms, 392 k-points, bands at 100 k-points, spin-polarised): 2.1 min on 16 vCPUs (Intel Xeon).", "r²SCAN single point with density of states (11 atoms, 72 k-points, 576-point k-mesh for the density of states, spin-polarised): 20 s on 16 vCPUs (AMD EPYC).", "r²SCAN+SOC single point with density of states (11 atoms, 72 k-points, 576-point k-mesh for the density of states): 4.8 min on 16 vCPUs (Intel Xeon).", "Together these used 12 vCPU-hours."]}}